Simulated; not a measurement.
{"formula": "HfNb3", "space_group": "Cmcm", "property": "orbital make-up of the electronic states", "method": {"name": "r²SCAN, with Löwdin's projections of the states", "program": "our DFT code", "known_error": "In our tests on 61 crystals, our DFT code and VASP agreed within 0.05 eV on a centre and 1 point on a share nine times in ten, but another choice of orbitals often changes a share by 10 to 60% of itself, and typically moves a centre by 0.1 eV, or by 0.3 for an early metal's d and 0.7 for a metal's p."}, "notes": ["Our DFT code projects the states on free atoms' orbitals, made orthogonal by Löwdin's method, and our own script averages over energy, so counts and shares are approximate.", "A shell's centre is the mean energy of the middle 80% of its filled states, over all its element's atoms, and its marks are the means around their 10% and 90% points. Its count includes its share of the bonds, so a formally empty shell has one too.", "Energies are from the Fermi level, and states are counted down to −17 eV. A shell may have gaps between its marks, so its centre is a mean and needn't be a level. Weight in a distant band can pull a mark far out, and the centre too.", "Densities of states are of both spins, and are converged to about 5%, except beside narrow peaks and in dips. Those at the Fermi level are averaged over about 0.1 eV, so beside a steep edge they take in its tail.", "The rest of the states lies in shells that aren't named, such as most elements' outer s, or in no orbital, as between the atoms. Most metals' empty p shells aren't projected on, so their neighbours' counts and shares take in part of that weight.", "These states are calculated without spin–orbit coupling, which would split Hf 5d."], "values": {"filled_shells": {"Hf 5d": {"electrons_per_atom": 2.9, "centre_eV": -1.62, "lower_mark_eV": -3.2, "upper_mark_eV": -0.3}, "Nb 4d": {"electrons_per_atom": 4.3, "centre_eV": -1.63, "lower_mark_eV": -3.2, "upper_mark_eV": -0.3}}, "states_at_the_fermi_level_per_eV_per_atom": 1.2, "mean_states_per_eV_per_atom_in_ranges_from_the_fermi_level": {"−1.5 to 0 eV": 1.48, "−0.3 to 0 eV": 1.4, "0 to 0.3 eV": 1.21, "0 to 1.5 eV": 0.78}, "shares_at_the_fermi_level_percent": {"Nb 4d": 64, "Hf 5d": 21, "the rest": 15}, "states_at_the_fermi_level_per_eV_per_atom_of_its_element": {"Hf 5d": 1.01, "Nb 4d": 1.03}}, "structure": {"cell": {"a": 6.805, "b": 9.607, "c": 4.655}, "sites": [["Hf", "4c", 0, 0.1143, 0.25], ["Nb", "4c", 0, 0.6308, 0.25], ["Nb", "8g", 0.2281, 0.3762, 0.25]], "relaxed_in": "r²SCAN", "starting_structure": "a calculated one from the Alexandria database"}, "ground_state": {"method": "r²SCAN", "program": "our DFT code", "energy_above_hull_meV_per_atom": 57, "magnetic_order": "none"}, "notes_on_the_results": {"notes": ["Within 1.5 eV of the Fermi level the density of states, per eV and atom and averaged over about 0.1 eV, is highest (1.84) at −1.25 eV. It stays above half of that from −1.68 to +0.68 eV, which reaches beyond those 1.5 eV. Within 1.5 eV of the Fermi level it is lowest (0.36) at +1.20 eV."]}, "run_times": {"this_property": ["Our DFT code, r²SCAN single point with density of states (8 atoms, 392 k-points, 2,016-point k-mesh for the density of states): 21 s on 16 vCPUs (AMD EPYC)."]}}